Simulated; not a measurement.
{"formula": "NaLiCO3", "space_group": "P-62m", "property": "infrared spectrum", "method": {"name": "r²SCAN, from the harmonic vibrations at Γ and the Born charges", "program": "dft", "known_error": "In our tests of r²SCAN on 200 measured infrared and Raman lines of 41 crystals, half of the frequencies were within 1.6% and nine in ten within 7%, soft ones worst, but no intensity was compared with a measurement."}, "notes": ["By symmetry, the optical modes are 5A1′ + 5E″, seen in Raman spectra alone; 5A2″, seen in infrared spectra alone; 12E′, seen in both Raman and infrared spectra; and 2A1″ + 5A2′, seen in neither.", "Only a few kinds of bond are examined in naming a mode's motion, so it may also stretch others.", "The lines are at their harmonic, transverse frequencies, and a negative one is imaginary. Stability away from Γ wasn't calculated. Intensities are areas, averaged over directions and for a mole of the formula as it's written. A relative one has the largest as 100, and is null where symmetry forbids the line. Brackets give the direction of the field that is absorbed. Only the main shares of the kinetic energy are given.", "The remaining notes are on the crystal's structure and ground state.", "The gap in r²SCAN is typically 20 to 30% too narrow, by our tests."], "caution": "Some of these results are doubtful; see the notes after them.", "values": {"infrared_active_lines": 17, "strongest_line_cm-1": null, "as_calculated_for_the_unstable_structure": {"strongest_line_cm-1": 1442, "its_intensity_km_per_mol": 1912, "total_intensity_km_per_mol": 3252, "highest_polar_longitudinal_frequency_cm-1": 1589, "lines": [{"frequency_cm-1": -58, "symmetry": "A2′", "relative_intensity": null, "raman_active": false, "kinetic_energy": "O 74%, Na 19%", "motion": "turns CO₃ groups"}, {"frequency_cm-1": 43, "symmetry": "E″", "relative_intensity": null, "raman_active": true, "kinetic_energy": "O 70%, Na 26%", "motion": "turns CO₃ groups"}, {"frequency_cm-1": 110, "symmetry": "E″", "relative_intensity": null, "raman_active": true, "kinetic_energy": "O 83%", "motion": "turns CO₃ groups"}, {"frequency_cm-1": 146, "symmetry": "A1″", "relative_intensity": null, "raman_active": false, "kinetic_energy": "O 80%, C 20%", "motion": "shifts CO₃ groups"}, {"frequency_cm-1": 148, "symmetry": "A2′", "relative_intensity": null, "raman_active": false, "kinetic_energy": "O 98%", "motion": "turns CO₃ groups"}, {"frequency_cm-1": 152, "symmetry": "A1′", "relative_intensity": null, "raman_active": true, "kinetic_energy": "Na 85%"}, {"frequency_cm-1": 161, "symmetry": "A2″ (∥ c)", "relative_intensity": 0, "raman_active": false, "kinetic_energy": "O 57%, Na 17%", "motion": "shifts CO₃ groups"}, {"frequency_cm-1": 162, "symmetry": "E′ (⊥ c)", "relative_intensity": 1, "raman_active": true, "kinetic_energy": "Na 81%"}, {"frequency_cm-1": 171, "symmetry": "E″", "relative_intensity": null, "raman_active": true, "kinetic_energy": "O 91%", "motion": "turns CO₃ groups"}, {"frequency_cm-1": 197, "symmetry": "E′ (⊥ c)", "relative_intensity": 4, "raman_active": true, "kinetic_energy": "O 51%, Na 32%", "motion": "shifts CO₃ groups"}, {"frequency_cm-1": 208, "symmetry": "A1′", "relative_intensity": null, "raman_active": true, "kinetic_energy": "O 89%", "motion": "turns CO₃ groups"}, {"frequency_cm-1": 214, "symmetry": "E′ (⊥ c)", "relative_intensity": 0, "raman_active": true, "kinetic_energy": "O 71%, C 20%", "motion": "shifts CO₃ groups"}, {"frequency_cm-1": 215, "symmetry": "A2″ (∥ c)", "relative_intensity": 5, "raman_active": false, "kinetic_energy": "Na 57%, O 34%"}, {"frequency_cm-1": 215, "symmetry": "E″", "relative_intensity": null, "raman_active": true, "kinetic_energy": "Na 62%, O 38%"}, {"frequency_cm-1": 232, "symmetry": "E′ (⊥ c)", "relative_intensity": 3, "raman_active": true, "kinetic_energy": "Na 53%, O 38%"}, {"frequency_cm-1": 251, "symmetry": "A2′", "relative_intensity": null, "raman_active": false, "kinetic_energy": "Na 76%, O 24%"}, {"frequency_cm-1": 360, "symmetry": "A2″ (∥ c)", "relative_intensity": 8, "raman_active": false, "kinetic_energy": "Li 81%"}, {"frequency_cm-1": 360, "symmetry": "E″", "relative_intensity": null, "raman_active": true, "kinetic_energy": "Li 81%, O 19%"}, {"frequency_cm-1": 398, "symmetry": "E′ (⊥ c)", "relative_intensity": 13, "raman_active": true, "kinetic_energy": "Li 90%"}, {"frequency_cm-1": 462, "symmetry": "A1′", "relative_intensity": null, "raman_active": true, "kinetic_energy": "Li 94%"}, {"frequency_cm-1": 502, "symmetry": "E′ (⊥ c)", "relative_intensity": 15, "raman_active": true, "kinetic_energy": "Li 88%"}, {"frequency_cm-1": 542, "symmetry": "A2′", "relative_intensity": null, "raman_active": false, "kinetic_energy": "Li 92%"}, {"frequency_cm-1": 699, "symmetry": "E′ (⊥ c)", "relative_intensity": 0, "raman_active": true, "kinetic_energy": "O 91%", "motion": "bends CO₃ groups"}, {"frequency_cm-1": 712, "symmetry": "E′ (⊥ c)", "relative_intensity": 0, "raman_active": true, "kinetic_energy": "O 91%", "motion": "bends CO₃ groups"}, {"frequency_cm-1": 731, "symmetry": "E′ (⊥ c)", "relative_intensity": 0, "raman_active": true, "kinetic_energy": "O 88%", "motion": "bends CO₃ groups"}, {"frequency_cm-1": 845, "symmetry": "A1″", "relative_intensity": null, "raman_active": false, "kinetic_energy": "C 80%, O 20%", "motion": "bends CO₃ groups"}, {"frequency_cm-1": 845, "symmetry": "A2″ (∥ c)", "relative_intensity": 2, "raman_active": false, "kinetic_energy": "C 80%, O 20%", "motion": "bends CO₃ groups"}, {"frequency_cm-1": 874, "symmetry": "A2″ (∥ c)", "relative_intensity": 1, "raman_active": false, "kinetic_energy": "C 78%, O 22%", "motion": "bends CO₃ groups"}, {"frequency_cm-1": 1098, "symmetry": "A1′", "relative_intensity": null, "raman_active": true, "kinetic_energy": "O 100%", "motion": "stretches C–O symmetrically"}, {"frequency_cm-1": 1104, "symmetry": "A1′", "relative_intensity": null, "raman_active": true, "kinetic_energy": "O 100%", "motion": "stretches C–O symmetrically"}, {"frequency_cm-1": 1106, "symmetry": "A2′", "relative_intensity": null, "raman_active": false, "kinetic_energy": "O 99%", "motion": "stretches C–O symmetrically"}, {"frequency_cm-1": 1442, "symmetry": "E′ (⊥ c)", "relative_intensity": 100, "raman_active": true, "kinetic_energy": "C 74%, O 26%", "motion": "stretches C–O antisymmetrically"}, {"frequency_cm-1": 1498, "symmetry": "E′ (⊥ c)", "relative_intensity": 14, "raman_active": true, "kinetic_energy": "C 72%, O 27%", "motion": "stretches C–O antisymmetrically"}, {"frequency_cm-1": 1565, "symmetry": "E′ (⊥ c)", "relative_intensity": 3, "raman_active": true, "kinetic_energy": "C 71%, O 29%", "motion": "stretches C–O antisymmetrically"}]}}, "structure": {"cell": {"a": 8.305, "c": 3.316}, "sites": [["Na", "3f", 0.3476, 0, 0], ["Li", "3g", 0.7129, 0, 0.5], ["C", "1a", 0, 0, 0], ["C", "2d", "1/3", "2/3", 0.5], ["O", "3f", 0.8452, 0, 0], ["O", "6k", 0.2374, 0.4879, 0.5]], "relaxed_in": "r²SCAN", "starting_structure": "a calculated one from the Open Quantum Materials Database"}, "ground_state": {"method": "r²SCAN", "program": "dft", "energy_above_hull_meV_per_atom": 13, "magnetic_order": "none"}, "notes_on_the_results": {"notes": ["No line or strength counts as a value, since the structure is unstable.", "The Born charges, as means over directions and each element's atoms, are 1.07 for Na, 1.08 for Li, 2.00 for C and −1.38 for O. A line's dipole needn't follow from the mean Born charges, since their principal values run from 0.33 to 2.92 for C and from −2.33 to −0.75 for O.", "An imaginary frequency means that in r²SCAN the crystal would distort along that vibration. Moving the atoms along the vibration at 58i cm⁻¹ would lower the space group to P-6.", "The remaining notes are on the crystal's structure and ground state.", "The crystal lies 13 meV per atom above another structure of this formula, a measured one (COD 2004377) in space group P1."]}, "run_times": {"this_property": ["r²SCAN DFPT Γ-point phonons, permittivity and Born charges with their ground state (18 atoms, 63 k-points, further k-points of its own for the field's response): 33 s on 16 vCPUs (Intel Xeon)."]}}